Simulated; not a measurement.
{"formula": "Cu2TiS4", "space_group": "Imma", "property": "relaxed structure and formation energy", "method": {"name": "r²SCAN", "program": "dft", "known_error": "On compounds other than oxides and halides in our tests, it missed measured formation enthalpies by 0.06 eV per atom and volumes by 1.6% on average. Its competing phases and elements may have used any of our builds. Put on one zero, their energies agreed within 0.13 meV per atom in nine of ten, but about one magnetic run in fifty ended in another state."}, "notes": ["A learned potential took the relaxation's first steps, and DFT finished it. No distortion of lower symmetry was looked for, except any that an order of spins or orbitals brings, so the crystal may be unstable against one.", "The hull is built from a list of measured and predicted phases of these elements, in the same method. Most of those were relaxed by a learned potential and then loosely by DFT, which in a few left the potential's cell as it was.", "In our tests the cohesive energies of 22 transition metals missed by 0.4 eV per atom on average, and a compound carries its elements' errors in proportion.", "The states at the Fermi level are averaged over about 0.1 eV.", "A label such as Cu1 counts that element's sites, in the structure's order.", "The formation energy is relative to fcc Cu, ω-Ti (lower in r²SCAN than its usual form) and orthorhombic S₈.", "Our list of phases has no other structure of this formula, so none was compared.", "r²SCAN puts Cu's and Ag's filled d levels too high, so such a compound's gap is typically 0.6 to 1.1 eV too narrow, and can close."], "values": {"formation_energy_eV_per_atom": -0.763, "energy_above_hull_meV_per_atom": 46, "cohesive_energy_eV_per_atom": 4.23, "band_gap_eV": 0.0, "states_at_fermi_level_per_eV_per_atom": 0.18, "unenhanced_sommerfeld_coefficient_mJ_per_K2_per_mol_of_atoms": 0.43, "density_g_per_cm3": 4.05, "volume_Å3_per_atom": 17.77, "magnetic_order": "none", "dimensions_of_bonding": 3, "is_polar": false, "nearest_neighbours_Å": {"Cu–S": 2.26, "Ti–S": 2.37}, "neighbours": {"Cu1": "6 S (4 at 2.28 and 2 at 2.90 Å) [CuS₆ octahedron, uneven bonds, angles 81 to 99°]", "Cu2": "4 S (2 at 2.26 and 2 at 2.27 Å) [CuS₄ tetrahedron, angles 101 to 111°]", "Ti": "6 S (4 at 2.37 and 2 at 2.53 Å) [TiS₆ octahedron]", "S1": "2 Cu at 2.27 and 2.90 Å and 2 Ti at 2.37 Å", "S2": "3 Cu (1 at 2.26 and 2 at 2.28 Å) and 1 Ti at 2.53 Å"}, "shortest_distances_of_other_pairs_Å": {"Ti–Ti": 3.33, "Cu–Cu": 3.43, "Cu–Ti": 3.62}, "lowest_mixture_of_other_formulas": [{"formula": "CuS", "space_group": "R-3m", "share_of_atoms": 0.514, "formation_energy_eV_per_atom": -0.293, "structure_is_from": "our own calculations"}, {"formula": "CuTi4S8", "space_group": "F-43m", "share_of_atoms": 0.371, "formation_energy_eV_per_atom": -1.427, "structure_is_by_analogy": true}, {"formula": "TiS3", "space_group": "P2_1/m", "share_of_atoms": 0.114, "formation_energy_eV_per_atom": -1.132, "structure_is_from": "the Materials Project"}], "energy_above_that_mixture_meV_per_atom": 46}, "structure": {"cell": {"a": 6.658, "b": 6.868, "c": 10.884}, "sites": [["Cu", "4a", 0, 0, 0], ["Cu", "4e", 0, 0.25, 0.6007], ["Ti", "4c", 0.25, 0.25, 0.25], ["S", "8h", 0, 0.0055, 0.2667], ["S", "8i", 0.2227, 0.25, 0.0186]], "relaxed_in": "r²SCAN", "before_relaxation": {"source": "a calculated one from the Alexandria database", "space_group": "Imma", "cell": {"a": 6.655, "b": 6.946, "c": 10.967}, "sites": [["Cu", "4a", 0, 0, 0], ["Cu", "4e", 0, 0.25, 0.6012], ["Ti", "4c", 0.25, 0.25, 0.25], ["S", "8h", 0, 0.0069, 0.2687], ["S", "8i", 0.2221, 0.25, 0.0199]]}}, "notes_on_the_results": {"notes": ["Through its 6 S, Cu1 shares edges with 2 Cu and 4 Ti, and corners with 6 Cu (Cu–S–Cu 119 to 129°). Through its 4 S, Cu2 shares corners with 6 Cu (Cu–S–Cu 119 to 129°) and 6 Ti. Through its 6 S, Ti shares edges with 4 Cu and 2 Ti, and corners with 6 Cu.", "The CuS in the mixture lies 8 meV per atom below a measured form, which is in space group P6_3/mmc (COD 9009723).", "The relaxed crystal is itself among the listed phases, one from Alexandria.", "No lower state came from starting with parallel spins.", "It has no gap, as the valence and conduction bands overlap, by at least 0.28 eV."]}, "run_times": {"relaxation_and_ground_state": ["The learned potential PET-MAD, first guess at the structure, which DFT may not use (14 atoms): 11 s on 4 vCPUs (AMD EPYC).", "r²SCAN single point, 5 runs (14 atoms): from 10 s (48 k-points, spin-polarised) to 31 s (128 k-points, spin-polarised, light settings) on 4 vCPUs (Intel Xeon 6975P-C), summing to 89 s.", "r²SCAN relaxation (14 atoms, 180 k-points, 7 steps): 58 s on 4 vCPUs (Intel Xeon Platinum 8259CL).", "r²SCAN single point with band energies, 3 runs (14 atoms, 180 k-points): from 22 s (bands at 25 k-points) to 25 s (bands at 28 k-points) on 4 vCPUs, summing to 70 s.", "r²SCAN single point with band energies (14 atoms, 180 k-points, bands at 522 k-points): 4 s on one H100 GPU.", "Together these used 15 vCPU-minutes and 4 s of an H100."]}}